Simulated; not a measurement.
{"formula": "Mg2ZnO3", "space_group": "Cc", "property": "piezoelectric response", "method": {"name": "r²SCAN, from the Berry phases and stresses of strained cells, the Born charges and the vibrations at Γ, at 0 K", "program": "dft", "known_error": "In our tests of r²SCAN on three crystals like wurtzite, d₃₃ was 2 to 20% from the measured one, and a soft crystal's coefficients, or those whose electrons' and atoms' parts largely cancel, can be much further off."}, "notes": ["The coefficients are the independent ones of one domain, in Voigt's notation, with x along a and y in the plane of a and b. e is for a held strain, and d for a free crystal. Both change sign in the inverted crystal.", "The remaining notes are on the crystal's structure and ground state.", "The gap in r²SCAN is typically 20 to 30% too narrow, by our tests."], "caution": "The crystal's structure or ground state is in some doubt; see the notes after the results.", "structure": {"cell": {"a": 5.581, "b": 9.655, "c": 5.591, "beta": 109.63}, "sites": [["Mg", "4a", 0, 0.0829, 0], ["Mg", "4a", 0.0025, 0.251, 0.5004], ["Zn", "4a", 0.0031, 0.416, 0.0025], ["O", "4a", 0.3751, 0.0837, 0.1251], ["O", "4a", 0.3763, 0.2515, 0.6271], ["O", "4a", 0.3798, 0.4159, 0.1264]], "relaxed_in": "r²SCAN", "starting_structure": "a calculated one from the Alexandria database"}, "values": {"largest_longitudinal_e_C_per_m2": 0.91, "largest_longitudinal_d_pC_per_N": 5.7, "largest_shear_d_pC_per_N": 9.9, "size_of_hydrostatic_d_pC_per_N": 0.1, "largest_longitudinal_g_mV_m_per_N": 88.8, "largest_thickness_coupling_k2_percent": 5.7, "largest_shear_thickness_coupling_k2_percent": 11.9, "largest_clamped_film_e31f_C_per_m2": 0.78, "largest_harvesting_figure_GPa": 10.7, "e_C_per_m2": {"e11": 0.64, "e12": -0.63, "e13": 0.0, "e15": 0.45, "e24": 0.46, "e26": -0.63, "e31": 0.45, "e32": 0.45, "e33": -0.88, "e35": 0.01}, "d_pC_per_N": {"d11": 4.1, "d12": -4.1, "d13": 0.0, "d15": 5.5, "d24": 5.9, "d26": -7.9, "d31": 2.8, "d32": 2.8, "d33": -5.6, "d35": 0.2}, "elastic_constants_GPa": {"C11": 219, "C12": 99.8, "C13": 80.5, "C22": 219, "C23": 80.0, "C33": 240, "C44": 40.3, "C55": 41.2, "C66": 59.6, "C15": 26.6, "C25": -27.4, "C35": -0.7, "C46": -27.5}}, "ground_state": {"method": "r²SCAN", "program": "dft", "energy_above_hull_meV_per_atom": 94, "magnetic_order": "none"}, "notes_on_the_results": {"notes": ["The longitudinal e is largest in size along (x, y, z) = (0.94, 0.00, 0.33), at +0.91 C/m². Of that, −0.45 comes from the electrons with the atoms held, and +1.36 from the atoms' shifts, to which the vibration at 476 cm⁻¹ (64% O and 34% Mg, by kinetic energy) gives +0.82.", "A plate's most nearly longitudinal thickness vibration has a coupling k² of up to 5.7%, with the plate's normal along (x, y, z) = (0.94, 0.00, 0.34). Along it, the static permittivity with the cell held is 6.4, and the stiffness against stretching is 237 GPa. A shear thickness vibration's k² is up to 11.9%, with the normal along b. Its motion is along (x, y, z) = (0.82, 0.00, −0.58), with an e of 0.78 C/m² in size and a stiffness at zero field of 79.1 GPa. The static permittivity along that normal is 6.4.", "In a film that its substrate holds in the plane, the transverse coefficient e₃₁,f, which is the charge on its faces for a stretch in the plane, is up to 0.78 C/m² in size, with the film's normal along (x, y, z) = (0.41, 0.71, 0.58). With that normal, e₃₁,f is −0.78 C/m² for a stretch along (x, y, z) = (−0.29, −0.50, 0.82), against +0.77 for one across that. Of the −0.78, +0.39 comes from the electrons with the atoms held, and −1.17 from the atoms' shifts. The harvesting figure e₃₁,f²/ε is up to 10.7 GPa, with the normal along (x, y, z) = (0.41, 0.71, 0.58), where the film's relative permittivity is 6.5.", "In size, the largest longitudinal d is 5.7 pC/N, along (x, y, z) = (0.94, 0.00, 0.33). The largest voltage coefficient g of a plate with electrodes on its faces, which is d over the free crystal's permittivity, both along its normal, is 88.8 mV m/N, along (x, y, z) = (0.94, 0.00, 0.33). The largest shear coefficient of any cut is 9.9 pC/N in size, with the field along b, and the shear in a plane that contains the field. The hydrostatic coefficient, which is the polarisation that an equal pressure on all sides gives, is 0.1 pC/N in size.", "The remaining notes are on the crystal's structure and ground state.", "Another structure of this formula, one from the Materials Project in space group P-3m1, lies 60 meV per atom below the crystal."]}, "run_times": {"this_property": ["r²SCAN DFPT Γ-point phonons, permittivity and Born charges with their ground state (12 atoms, 4×4×4 k-mesh, further k-points of its own for the field's response): 20 s on 16 vCPUs (AMD EPYC).", "r²SCAN single point with Berry-phase polarisation, 9 runs (12 atoms, 5×5×5 k-mesh): 15 to 36 s each on 4 vCPUs (Intel Xeon), summing to 3.4 min.", "Together these used 19 vCPU-minutes."]}}